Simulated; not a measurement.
{"material": "amorphous Al₀.₇Mg₀.₃O₁.₃₅ on 4H-SiC", "family": "amorphous insulators on GaN and silicon carbide", "design": {"channel": "4H-SiC", "host": "Al", "guest": "Mg", "share": 0.3, "nitrogen": 0}, "what": "one cell of amorphous Al₀.₇Mg₀.₃O₁.₃₅", "formula": "Al38Mg16O73", "method": "Quenched from the melt with the learned potential PET-MAD, which also gave the vibrations, and relaxed with its cell in r²SCAN (our DFT code). The gap with vibrations is from one snapshot, so its difference from the gap at rest is noisy. A gap is at Γ. It passes over one filled level for every 20 anions, and up to as many empty ones that are spread over fewer than ten atoms. Our DFT code is version 0.2.0, and VASP is version 6.6.1, in our patched build r10. PET-MAD gives forces in two ways, as the gradient of its energy and by a quicker direct prediction, which needn't agree with it. This cell was quenched with the gradient, and the glasses in the method's own check against measurements with the direct forces. The optical permittivity is from r²SCAN in VASP.", "check_against_measurements": {"summary": "Barriers for holes were compared with 18 photoemission values from three groups, mostly of simple oxides on GaN. A change of insulator within one group's values was 0.63 eV off, against 1.03 eV for predicting no change, but among the metal oxides alone it was hardly better than predicting no change. Barriers for electrons failed the same check (1.6 eV off, no better than no change), and oxynitrides, the interface's own dipole and the other properties are unchecked.", "properties": {"barrier for holes": {"bar": "missed, with an error in a change of 0.63 eV, where 0.5 was allowed and predicting no change gives 1.03", "least_change_taken_as_resolved": "0.65 eV"}}, "failed": {"barrier for electrons": "an error in a change of 1.63 eV, against a bar of 0.50 and 1.60 for predicting no change"}}, "known_limit": "Against 12 measured cases on GaN and SiC, ten of this method's conduction edges were within about 0.8 eV, as often high as low. MgO's was about 3 eV too low, and that of an oxide of Al and Ti 1.5 eV too high. So a change in the barrier for electrons between insulators was no better than predicting none.", "caveats": ["By our own rule, a cell is partly crystallised if its cations' strongest Bragg peak is over half a perfect crystal's. Glassy ones have 0.15 to 0.4 of it, and some lie between.", "The hybrid's gaps of these glasses can miss those of real films by about 2 eV either way. Silica's is 9.9 eV against a measured 8.9 (Afanas'ev and Stesmans, 2000), and MgO's barriers on GaN are 2.3 eV for holes and 0.1 for electrons, against a measured 1.2 and 2.8 (Supardan and colleagues, 2019)."], "quench_ps": 13.8, "partly_crystallised": false, "density_g_cm3": 2.953, "optical_permittivity_zz": 2.707, "gap_ev": {"r2scan": 4.076, "hse06": 5.13, "dielectric_dependent_pbe0": 7.049, "dielectric_dependent_pbe0_with_vibrations": 6.572}, "cations": {"Al": {"anions_around": 4.342, "median_bond_angstrom": 1.789}, "Mg": {"anions_around": 4.375, "median_bond_angstrom": 1.999}}, "largest_force_left_ev_angstrom": 0.017, "structure_from_learned_potential": {"lattice_angstrom": [[11.341, 0.0, 0.0], [0.0, 11.341, 0.0], [0.0, 0.0, 11.341]], "sites_fractional": [["Mg", 0.4179, 0.5527, 0.4684], ["O", 0.9748, 0.1618, 0.563], ["O", 0.3256, 0.9429, 0.4283], ["O", 0.381, 0.2071, 0.9971], ["O", 0.918, 0.7171, 0.1852], ["O", 0.8945, 0.389, 0.5083], ["O", 0.4298, 0.7595, 0.9085], ["Al", 0.5154, 0.6334, 0.8683], ["O", 0.2067, 0.7696, 0.9985], ["Mg", 0.4852, 0.101, 0.7183], ["O", 0.5251, 0.5221, 0.2319], ["O", 0.3873, 0.3839, 0.3842], ["O", 0.817, 0.253, 0.6836], ["O", 0.9041, 0.0375, 0.8382], ["Al", 0.7924, 0.8886, 0.5207], ["O", 0.7698, 0.8671, 0.8195], ["Al", 0.4824, 0.2601, 0.3484], ["Al", 0.5075, 0.4024, 0.1373], ["Mg", 0.0991, 0.6796, 0.8699], ["Mg", 0.71, 0.2368, 0.2847], ["O", 0.7676, 0.9044, 0.092], ["Al", 0.2953, 0.4241, 0.2563], ["Mg", 0.7524, 0.9913, 0.9427], ["Al", 0.0565, 0.1167, 0.4482], ["Al", 0.116, 0.9192, 0.2802], ["Mg", 0.301, 0.0553, 0.0303], ["Al", 0.6656, 0.637, 0.6182], ["Mg", 0.8575, 0.087, 0.6657], ["O", 0.8398, 0.2979, 0.1735], ["Al", 0.9245, 0.0877, 0.2066], ["Al", 0.9688, 0.3126, 0.623], ["Al", 0.6483, 0.84, 0.7348], ["Mg", 0.0408, 0.3176, 0.1823], ["O", 0.6556, 0.7157, 0.2435], ["Mg", 0.6471, 0.5507, 0.355], ["Mg", 0.2555, 0.3547, 0.5179], ["Al", 0.9089, 0.8487, 0.1018], ["O", 0.9383, 0.425, 0.7501], ["O", 0.1745, 0.993, 0.6078], ["O", 0.2798, 0.5312, 0.5655], ["Al", 0.3953, 0.9916, 0.2836], ["O", 0.8036, 0.8524, 0.3721], ["Al", 0.2732, 0.3277, 0.9984], ["O", 0.6077, 0.2177, 0.4342], ["Mg", 0.0674, 0.6132, 0.3123], ["O", 0.667, 0.1424, 0.0011], ["Al", 0.2998, 0.6962, 0.2763], ["O", 0.0334, 0.1635, 0.2956], ["O", 0.2459, 0.3905, 0.8551], ["O", 0.6902, 0.7949, 0.5895], ["Al", 0.8921, 0.5791, 0.7842], ["Al", 0.2247, 0.167, 0.3003], ["O", 0.5963, 0.6917, 0.7517], ["Al", 0.3533, 0.8042, 0.041], ["Al", 0.4064, 0.8685, 0.7952], ["O", 0.1821, 0.5951, 0.7467], ["O", 0.585, 0.6041, 0.0046], ["O", 0.4015, 0.7071, 0.1543], ["O", 0.3917, 0.9357, 0.1228], ["Al", 0.0713, 0.89, 0.5613], ["O", 0.7218, 0.0255, 0.547], ["O", 0.9944, 0.557, 0.9301], ["Al", 0.5394, 0.2273, 0.9609], ["Al", 0.7943, 0.2308, 0.038], ["O", 0.5312, 0.2396, 0.8075], ["O", 0.3758, 0.71, 0.4094], ["O", 0.3524, 0.4113, 0.1109], ["O", 0.2238, 0.0244, 0.2381], ["Al", 0.7031, 0.4802, 0.9847], ["Al", 0.7806, 0.3751, 0.7753], ["Mg", 0.2307, 0.2579, 0.7382], ["O", 0.0399, 0.5903, 0.4889], ["O", 0.0955, 0.9005, 0.7971], ["O", 0.1191, 0.311, 0.0255], ["O", 0.7551, 0.5324, 0.8474], ["Al", 0.9291, 0.8668, 0.7978], ["O", 0.1286, 0.0304, 0.0098], ["O", 0.1955, 0.3118, 0.2611], ["Al", 0.153, 0.6199, 0.5924], ["O", 0.0555, 0.9602, 0.4199], ["Al", 0.895, 0.5412, 0.5043], ["O", 0.3714, 0.3535, 0.6581], ["O", 0.4455, 0.5119, 0.798], ["Al", 0.5079, 0.375, 0.7323], ["O", 0.7856, 0.0871, 0.2678], ["O", 0.649, 0.4042, 0.6785], ["O", 0.211, 0.1683, 0.4593], ["Mg", 0.7258, 0.3311, 0.5285], ["O", 0.3144, 0.1145, 0.7006], ["Al", 0.551, 0.6524, 0.1509], ["O", 0.1154, 0.1539, 0.8152], ["O", 0.7739, 0.5164, 0.1184], ["Al", 0.1955, 0.0237, 0.7615], ["O", 0.5772, 0.3772, 0.0023], ["O", 0.3777, 0.8227, 0.6546], ["Al", 0.0183, 0.1061, 0.9271], ["O", 0.9848, 0.4799, 0.2247], ["O", 0.8252, 0.5942, 0.3716], ["O", 0.2338, 0.5575, 0.2859], ["O", 0.1692, 0.7689, 0.5476], ["O", 0.8145, 0.59, 0.6281], ["O", 0.4661, 0.0789, 0.5505], ["O", 0.3827, 0.1512, 0.3046], ["O", 0.9625, 0.7144, 0.7627], ["O", 0.1251, 0.3409, 0.6294], ["Al", 0.3078, 0.0607, 0.5438], ["Al", 0.3218, 0.8113, 0.5143], ["O", 0.9905, 0.946, 0.1917], ["Al", 0.5922, 0.0622, 0.4658], ["Al", 0.1254, 0.8903, 0.9513], ["O", 0.3026, 0.9577, 0.8726], ["Al", 0.8321, 0.441, 0.2457], ["O", 0.554, 0.2793, 0.2131], ["O", 0.7251, 0.3969, 0.35], ["O", 0.7903, 0.339, 0.9309], ["Mg", 0.9341, 0.5773, 0.0839], ["O", 0.1653, 0.7738, 0.2748], ["O", 0.5427, 0.9463, 0.78], ["Mg", 0.696, 0.9418, 0.2476], ["O", 0.9778, 0.832, 0.9658], ["Mg", 0.0653, 0.4077, 0.8811], ["Al", 0.2983, 0.4875, 0.7311], ["O", 0.5809, 0.5724, 0.5084], ["O", 0.5507, 0.9863, 0.3319], ["Al", 0.8028, 0.7235, 0.2905], ["O", 0.9229, 0.9041, 0.6159], ["O", 0.9192, 0.1352, 0.049]]}, "structure_after_r2scan": {"lattice_angstrom": [[11.089, 0.063, -0.344], [0.063, 11.829, -0.404], [-0.344, -0.404, 11.095]], "sites_fractional": [["Mg", 0.412, 0.5439, 0.4573], ["O", 0.9847, 0.1589, 0.5812], ["O", 0.3427, 0.9346, 0.4406], ["O", 0.3865, 0.2036, 0.9823], ["O", 0.8964, 0.7202, 0.1678], ["O", 0.8998, 0.3957, 0.4976], ["O", 0.4308, 0.7638, 0.9078], ["Al", 0.5194, 0.6408, 0.859], ["O", 0.1978, 0.7926, 0.9956], ["Mg", 0.5025, 0.1018, 0.7306], ["O", 0.5062, 0.5244, 0.2305], ["O", 0.3814, 0.3721, 0.3794], ["O", 0.8113, 0.2685, 0.6579], ["O", 0.8954, 0.1456, 0.8726], ["Al", 0.7938, 0.8863, 0.5204], ["O", 0.7853, 0.9058, 0.7992], ["Al", 0.4748, 0.2497, 0.3376], ["Al", 0.4916, 0.399, 0.1424], ["Mg", 0.1106, 0.6756, 0.8856], ["Mg", 0.7079, 0.239, 0.2608], ["O", 0.744, 0.9026, 0.0819], ["Al", 0.272, 0.404, 0.257], ["Mg", 0.7074, 0.988, 0.9415], ["Al", 0.0753, 0.0873, 0.4825], ["Al", 0.1082, 0.8986, 0.2831], ["Mg", 0.3249, 0.0558, 0.0266], ["Al", 0.6675, 0.646, 0.6157], ["Mg", 0.8567, 0.115, 0.6859], ["O", 0.8272, 0.3042, 0.1547], ["Al", 0.9321, 0.0809, 0.2195], ["Al", 0.9674, 0.314, 0.6127], ["Al", 0.6513, 0.849, 0.7284], ["Mg", 0.02, 0.3094, 0.1676], ["O", 0.641, 0.7055, 0.249], ["Mg", 0.6446, 0.5569, 0.3498], ["Mg", 0.2516, 0.3462, 0.5113], ["Al", 0.889, 0.8469, 0.0918], ["O", 0.9362, 0.4264, 0.7496], ["O", 0.1698, 0.9967, 0.6063], ["O", 0.282, 0.5227, 0.5642], ["Al", 0.3916, 0.9862, 0.2881], ["O", 0.7985, 0.8536, 0.3657], ["Al", 0.2694, 0.3112, 0.9855], ["O", 0.6109, 0.2187, 0.4242], ["Mg", 0.0653, 0.6021, 0.32], ["O", 0.6695, 0.1475, 0.9952], ["Al", 0.2914, 0.6802, 0.2704], ["O", 0.0423, 0.134, 0.3296], ["O", 0.2498, 0.389, 0.8552], ["O", 0.6908, 0.7949, 0.5833], ["Al", 0.8938, 0.5756, 0.7905], ["Al", 0.2057, 0.148, 0.3071], ["O", 0.6114, 0.7055, 0.7581], ["Al", 0.3511, 0.8077, 0.0417], ["Al", 0.4191, 0.874, 0.8051], ["O", 0.1916, 0.5939, 0.7544], ["O", 0.5768, 0.603, 0.0004], ["O", 0.3843, 0.7036, 0.1473], ["O", 0.3983, 0.9344, 0.1246], ["Al", 0.0801, 0.8759, 0.5651], ["O", 0.7341, 0.0241, 0.5553], ["O", 0.0074, 0.5584, 0.9378], ["Al", 0.545, 0.2385, 0.9603], ["Al", 0.8153, 0.2204, 0.0011], ["O", 0.5411, 0.2495, 0.8036], ["O", 0.3746, 0.7, 0.4085], ["O", 0.3314, 0.393, 0.1141], ["O", 0.22, 0.9972, 0.258], ["Al", 0.6905, 0.4768, 0.9822], ["Al", 0.7777, 0.3797, 0.7684], ["Mg", 0.2381, 0.2503, 0.727], ["O", 0.0428, 0.5958, 0.4965], ["O", 0.0823, 0.9229, 0.7988], ["O", 0.1079, 0.299, 0.0073], ["O", 0.7588, 0.5357, 0.8568], ["Al", 0.9346, 0.8501, 0.784], ["O", 0.1462, 0.0469, 0.0167], ["O", 0.175, 0.292, 0.2661], ["Al", 0.1667, 0.6227, 0.599], ["O", 0.0518, 0.9363, 0.4253], ["Al", 0.8973, 0.5429, 0.5041], ["O", 0.367, 0.3451, 0.6564], ["O", 0.4502, 0.5162, 0.7878], ["Al", 0.5096, 0.3749, 0.728], ["O", 0.7868, 0.0922, 0.2659], ["O", 0.6437, 0.4091, 0.6707], ["O", 0.2268, 0.1571, 0.4743], ["Mg", 0.7208, 0.3444, 0.5139], ["O", 0.3285, 0.1044, 0.7083], ["Al", 0.5348, 0.643, 0.1479], ["O", 0.1383, 0.1587, 0.8224], ["O", 0.7633, 0.5199, 0.1211], ["Al", 0.2011, 0.0285, 0.7675], ["O", 0.5619, 0.3851, 0.0069], ["O", 0.4168, 0.8305, 0.655], ["Al", 0.0468, 0.1522, 0.9503], ["O", 0.9814, 0.4756, 0.2198], ["O", 0.8278, 0.6019, 0.3705], ["O", 0.2316, 0.544, 0.2862], ["O", 0.1908, 0.7669, 0.5654], ["O", 0.8144, 0.5881, 0.6305], ["O", 0.4854, 0.0877, 0.5583], ["O", 0.3711, 0.1417, 0.294], ["O", 0.9676, 0.7044, 0.7739], ["O", 0.1265, 0.3443, 0.6296], ["Al", 0.3271, 0.0562, 0.5501], ["Al", 0.3404, 0.8079, 0.5158], ["O", 0.9829, 0.9381, 0.1876], ["Al", 0.6063, 0.0742, 0.4674], ["Al", 0.1093, 0.9111, 0.9593], ["O", 0.31, 0.9593, 0.8702], ["Al", 0.8246, 0.4388, 0.2367], ["O", 0.5385, 0.274, 0.202], ["O", 0.7169, 0.403, 0.3388], ["O", 0.771, 0.3432, 0.9216], ["Mg", 0.9222, 0.5727, 0.0816], ["O", 0.1526, 0.7544, 0.2742], ["O", 0.5591, 0.953, 0.8099], ["Mg", 0.6968, 0.9507, 0.2472], ["O", 0.9627, 0.8522, 0.9585], ["Mg", 0.0707, 0.413, 0.8723], ["Al", 0.2961, 0.4777, 0.7294], ["O", 0.5786, 0.5739, 0.505], ["O", 0.5533, 0.9917, 0.3343], ["Al", 0.7942, 0.7217, 0.2849], ["O", 0.9315, 0.8724, 0.6136], ["O", 0.9542, 0.1536, 0.0873]]}, "run_times": ["r²SCAN and HSE06 on the channel's crystal in our DFT code (8 atoms): 8 s on 16 vCPUs (Intel Xeon).", "melt and quench of the insulator on the channel with PET-MAD, 10 runs (295 atoms): 669 to 1,123 s each on 16 vCPUs (AMD EPYC, Intel Xeon).", "r²SCAN relaxation of the stack in our DFT code, 10 runs (391 atoms): 143 to 225 s each on 16 vCPUs (AMD EPYC, Intel Xeon).", "melt, quench and vibrations of the glass with PET-MAD, on its energy's gradient, 6 runs (127 atoms): 3,859 to 5,765 s each on 4 vCPUs (AMD EPYC).", "r²SCAN relaxation of the glass in our DFT code, 6 runs (127 atoms): 131 to 364 s each on 16 vCPUs (AMD EPYC, Intel Xeon).", "levels of the glass in our DFT code, once with HSE06 and twice with dielectric-dependent PBE0, 6 runs (127 atoms): 166 to 451 s each on 16 vCPUs (AMD EPYC, Intel Xeon)."]}